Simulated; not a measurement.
{"material": "amorphous Ga₀.₉Ta₀.₁O₁.₆ on Ge", "family": "amorphous insulators on silicon, germanium and other cubic channels", "design": {"channel": "Ge", "host": "Ga", "guest": "Ta", "share": 0.1, "nitrogen": 0}, "what": "one cell of amorphous Ga₀.₉Ta₀.₁O₁.₆", "formula": "Ga41Ta5O74", "method": "Quenched from the melt with the learned potential PET-MAD, which also gave the vibrations, and relaxed with its cell in r²SCAN (our DFT code). The gap with vibrations is from one snapshot, so its difference from the gap at rest is noisy. A gap is at Γ. It passes over one filled level for every 20 anions, and up to as many empty ones that are spread over fewer than ten atoms. The optical permittivity is from r²SCAN in VASP.", "check_against_measurements": {"summary": "This method failed its check, against internal photoemission from one group on 12 channels and photoemission from seven groups on silicon. Between channels, a change in the insulator's conduction edge over the channel's valence edge was 0.68 eV off (root mean square), where 0.5 was allowed and predicting no change gives 0.70. A change of insulator was 0.69 eV off for electrons, against 0.64, and 0.87 for holes, against 0.92. Without silica, both were about twice as far off as predicting no change. Against internal photoemission, the conduction edges of insulators other than silica lay 0.5 eV too low on silicon, on average, and 0.5 eV too high on germanium. Barriers for holes were 0.7 eV too high on average, and Al₂O₃'s and HfO₂'s on silicon 0.9 to 2.3 eV too high. Nine of the alloy channels weren't compared, SiGe among them. The channel's gap, which the barrier for electrons subtracts, is unchecked, as are the density, the permittivity and the bonds.", "properties": {}}, "caveats": ["By our own rule, a cell is partly crystallised if its cations' strongest Bragg peak is over half a perfect crystal's. Glassy ones have 0.15 to 0.4 of it, and some lie between.", "The hybrid's gaps of these glasses can miss those of real films by about 2 eV either way. Silica's is 9.9 eV against a measured 8.9 (Afanas'ev and Stesmans, 2000)."], "quench_ps": 14.1, "partly_crystallised": false, "density_g_cm3": 5.324, "optical_permittivity_zz": 3.43, "gap_ev": {"r2scan": 2.854, "hse06": 4.02, "dielectric_dependent_pbe0": 5.184, "dielectric_dependent_pbe0_with_vibrations": 4.771}, "cations": {"Ga": {"anions_around": 4.439, "median_bond_angstrom": 1.883}, "Ta": {"anions_around": 5.6, "median_bond_angstrom": 1.971}}, "largest_force_left_ev_angstrom": 0.034, "structure_from_learned_potential": {"lattice_angstrom": [[11.61, 0.0, 0.0], [0.0, 11.61, 0.0], [0.0, 0.0, 11.61]], "sites_fractional": [["Ga", 0.7152, 0.8702, 0.9054], ["O", 0.123, 0.9599, 0.8689], ["Ga", 0.181, 0.4423, 0.6699], ["O", 0.8459, 0.5672, 0.1912], ["O", 0.5954, 0.985, 0.1983], ["O", 0.3569, 0.8087, 0.1708], ["O", 0.6424, 0.4231, 0.1292], ["Ga", 0.4754, 0.7565, 0.5031], ["O", 0.0875, 0.3621, 0.804], ["Ga", 0.8162, 0.7446, 0.1309], ["O", 0.8148, 0.9441, 0.5563], ["Ta", 0.7058, 0.2923, 0.0599], ["O", 0.2554, 0.4666, 0.5231], ["O", 0.9091, 0.7402, 0.9994], ["Ga", 0.5445, 0.5266, 0.4615], ["O", 0.7675, 0.1394, 0.7439], ["O", 0.1286, 0.7841, 0.0522], ["O", 0.7726, 0.1229, 0.0116], ["O", 0.225, 0.1562, 0.8133], ["O", 0.4814, 0.7385, 0.7792], ["O", 0.3701, 0.3906, 0.9874], ["O", 0.0709, 0.5456, 0.0722], ["O", 0.4798, 0.8002, 0.343], ["O", 0.9299, 0.5509, 0.8742], ["O", 0.3291, 0.648, 0.9797], ["Ga", 0.2202, 0.5978, 0.4363], ["Ga", 0.2871, 0.7897, 0.0294], ["O", 0.2301, 0.077, 0.5672], ["Ga", 0.5944, 0.632, 0.7431], ["Ga", 0.0459, 0.8616, 0.1712], ["Ga", 0.3063, 0.9103, 0.2903], ["O", 0.3939, 0.6293, 0.432], ["Ga", 0.3228, 0.9484, 0.5795], ["O", 0.0055, 0.1505, 0.6546], ["O", 0.5226, 0.5251, 0.8384], ["O", 0.0375, 0.3778, 0.1872], ["Ga", 0.0799, 0.2058, 0.7859], ["Ga", 0.9041, 0.8835, 0.6687], ["O", 0.6559, 0.7139, 0.1602], ["O", 0.8586, 0.3571, 0.6761], ["O", 0.1869, 0.1047, 0.0704], ["Ga", 0.2528, 0.046, 0.9237], ["Ga", 0.0802, 0.1104, 0.5165], ["O", 0.4424, 0.2484, 0.1906], ["Ga", 0.4114, 0.3978, 0.2443], ["O", 0.4741, 0.8841, 0.5946], ["O", 0.0578, 0.8981, 0.6314], ["O", 0.6049, 0.1695, 0.3928], ["Ga", 0.0261, 0.1221, 0.0637], ["O", 0.7157, 0.8281, 0.3715], ["Ga", 0.1051, 0.8516, 0.4528], ["O", 0.6316, 0.4026, 0.5411], ["O", 0.1345, 0.701, 0.5168], ["O", 0.9855, 0.158, 0.9101], ["Ga", 0.7679, 0.4598, 0.5967], ["Ga", 0.9822, 0.2743, 0.2925], ["Ga", 0.9795, 0.6431, 0.5481], ["Ga", 0.5424, 0.2848, 0.4795], ["Ga", 0.326, 0.1503, 0.1342], ["Ga", 0.3831, 0.6759, 0.2669], ["O", 0.5878, 0.9416, 0.8487], ["O", 0.2896, 0.8438, 0.6994], ["Ga", 0.1818, 0.3678, 0.4222], ["Ga", 0.9619, 0.442, 0.763], ["Ga", 0.9972, 0.877, 0.9337], ["O", 0.8936, 0.7235, 0.6687], ["O", 0.274, 0.5186, 0.7707], ["O", 0.9846, 0.9671, 0.0653], ["O", 0.1481, 0.8819, 0.2839], ["O", 0.3963, 0.043, 0.721], ["O", 0.7332, 0.5517, 0.7184], ["O", 0.8035, 0.0334, 0.2974], ["O", 0.3705, 0.0526, 0.2559], ["O", 0.0603, 0.7483, 0.8374], ["O", 0.9069, 0.8225, 0.2358], ["O", 0.8469, 0.1913, 0.4778], ["O", 0.4256, 0.2119, 0.5439], ["O", 0.6811, 0.1904, 0.1923], ["O", 0.2787, 0.8739, 0.446], ["Ga", 0.816, 0.5016, 0.3389], ["O", 0.0897, 0.2392, 0.4092], ["Ta", 0.8526, 0.9052, 0.4034], ["Ga", 0.7487, 0.0287, 0.1415], ["Ga", 0.6075, 0.8384, 0.259], ["O", 0.6604, 0.5505, 0.3481], ["O", 0.8443, 0.3634, 0.0155], ["Ta", 0.3744, 0.5215, 0.8926], ["Ta", 0.3306, 0.1943, 0.6721], ["O", 0.4158, 0.2876, 0.7716], ["O", 0.4575, 0.5495, 0.199], ["O", 0.6002, 0.2738, 0.9455], ["O", 0.2032, 0.2881, 0.626], ["O", 0.2558, 0.3833, 0.2695], ["O", 0.8331, 0.3419, 0.3096], ["O", 0.2306, 0.6277, 0.2732], ["O", 0.5638, 0.6407, 0.5749], ["O", 0.9506, 0.1624, 0.1902], ["Ga", 0.042, 0.6523, 0.9633], ["Ga", 0.9326, 0.4615, 0.1001], ["O", 0.0874, 0.4964, 0.378], ["O", 0.7505, 0.8885, 0.0582], ["Ga", 0.852, 0.1986, 0.6304], ["O", 0.7061, 0.7258, 0.8454], ["Ga", 0.1468, 0.8507, 0.7516], ["O", 0.0401, 0.5233, 0.6465], ["Ga", 0.1419, 0.4992, 0.2214], ["Ga", 0.53, 0.1206, 0.2577], ["Ga", 0.4455, 0.2628, 0.923], ["Ga", 0.7612, 0.1876, 0.3478], ["O", 0.4752, 0.3995, 0.3895], ["O", 0.8578, 0.5396, 0.4881], ["O", 0.0172, 0.9922, 0.4308], ["O", 0.344, 0.9019, 0.9248], ["O", 0.9494, 0.7762, 0.4476], ["Ga", 0.8404, 0.0996, 0.8706], ["Ta", 0.4483, 0.8921, 0.7841], ["O", 0.8654, 0.9291, 0.8336], ["Ga", 0.8346, 0.6508, 0.7964], ["Ga", 0.6196, 0.5623, 0.1943], ["O", 0.3881, 0.129, 0.9872]]}, "structure_after_r2scan": {"lattice_angstrom": [[11.806, -0.018, -0.002], [-0.018, 11.653, -0.193], [-0.002, -0.193, 11.219]], "sites_fractional": [["Ga", 0.7142, 0.8752, 0.9021], ["O", 0.1247, 0.9526, 0.8691], ["Ga", 0.1772, 0.4449, 0.6719], ["O", 0.8479, 0.5691, 0.1792], ["O", 0.5916, 0.9816, 0.1962], ["O", 0.3554, 0.8079, 0.1736], ["O", 0.641, 0.4212, 0.123], ["Ga", 0.4767, 0.7586, 0.508], ["O", 0.079, 0.3642, 0.8134], ["Ga", 0.8176, 0.7396, 0.1255], ["O", 0.8196, 0.9482, 0.5558], ["Ta", 0.7064, 0.2881, 0.0562], ["O", 0.2559, 0.465, 0.5242], ["O", 0.9131, 0.7401, 0.9912], ["Ga", 0.5449, 0.5298, 0.454], ["O", 0.7746, 0.141, 0.7376], ["O", 0.1341, 0.7725, 0.0507], ["O", 0.7707, 0.1178, 0.0071], ["O", 0.2199, 0.1553, 0.8225], ["O", 0.4865, 0.7464, 0.7813], ["O", 0.3876, 0.3925, 0.0306], ["O", 0.0728, 0.5391, 0.0639], ["O", 0.4911, 0.7899, 0.3439], ["O", 0.9254, 0.5488, 0.8775], ["O", 0.3386, 0.6368, 0.9813], ["Ga", 0.2234, 0.5989, 0.4395], ["Ga", 0.29, 0.7799, 0.0266], ["O", 0.238, 0.0869, 0.5649], ["Ga", 0.5947, 0.6343, 0.7453], ["Ga", 0.0483, 0.8543, 0.168], ["Ga", 0.2994, 0.91, 0.2923], ["O", 0.3885, 0.6345, 0.4395], ["Ga", 0.3266, 0.9577, 0.5822], ["O", 0.0092, 0.1547, 0.6516], ["O", 0.5164, 0.528, 0.8359], ["O", 0.0288, 0.3782, 0.1869], ["Ga", 0.0797, 0.2088, 0.7913], ["Ga", 0.9082, 0.8775, 0.6612], ["O", 0.6589, 0.7119, 0.1483], ["O", 0.8554, 0.3581, 0.6687], ["O", 0.1834, 0.0999, 0.0818], ["Ga", 0.248, 0.041, 0.9282], ["Ga", 0.0889, 0.1158, 0.5113], ["O", 0.4419, 0.2393, 0.1958], ["Ga", 0.4085, 0.4001, 0.2156], ["O", 0.4765, 0.8921, 0.5974], ["O", 0.0612, 0.8978, 0.6305], ["O", 0.6014, 0.1694, 0.3994], ["Ga", 0.0253, 0.1174, 0.0722], ["O", 0.7224, 0.828, 0.365], ["Ga", 0.1031, 0.8514, 0.4581], ["O", 0.6312, 0.4092, 0.5318], ["O", 0.1334, 0.7005, 0.5214], ["O", 0.9878, 0.1521, 0.9138], ["Ga", 0.7667, 0.4614, 0.591], ["Ga", 0.9716, 0.2805, 0.3003], ["Ga", 0.9811, 0.6393, 0.5445], ["Ga", 0.5349, 0.2947, 0.4723], ["Ga", 0.3193, 0.1462, 0.1481], ["Ga", 0.3833, 0.677, 0.2691], ["O", 0.5894, 0.9494, 0.8521], ["O", 0.2941, 0.8489, 0.698], ["Ga", 0.1856, 0.3705, 0.4114], ["Ga", 0.9578, 0.4392, 0.7611], ["Ga", 0.9953, 0.8749, 0.9259], ["O", 0.8931, 0.72, 0.6698], ["O", 0.2676, 0.516, 0.7821], ["O", 0.9892, 0.962, 0.0667], ["O", 0.1465, 0.8763, 0.2863], ["O", 0.3949, 0.0529, 0.7289], ["O", 0.7306, 0.5509, 0.7209], ["O", 0.7987, 0.0327, 0.2968], ["O", 0.3674, 0.0498, 0.2677], ["O", 0.0649, 0.7414, 0.8287], ["O", 0.9114, 0.8171, 0.2331], ["O", 0.8578, 0.2006, 0.4639], ["O", 0.4334, 0.2383, 0.5706], ["O", 0.6762, 0.1893, 0.1914], ["O", 0.2802, 0.8726, 0.4499], ["Ga", 0.8101, 0.506, 0.3286], ["O", 0.0923, 0.2441, 0.4067], ["Ta", 0.8566, 0.906, 0.3967], ["Ga", 0.7431, 0.028, 0.1394], ["Ga", 0.6101, 0.8357, 0.2544], ["O", 0.6602, 0.558, 0.3415], ["O", 0.8412, 0.3567, 0.0051], ["Ta", 0.3765, 0.5022, 0.8976], ["Ta", 0.3297, 0.2047, 0.6878], ["O", 0.3898, 0.313, 0.808], ["O", 0.4597, 0.556, 0.1955], ["O", 0.5977, 0.2619, 0.942], ["O", 0.2034, 0.2896, 0.6381], ["O", 0.2552, 0.3801, 0.2554], ["O", 0.8226, 0.3471, 0.3019], ["O", 0.2346, 0.6224, 0.2703], ["O", 0.5664, 0.6446, 0.5745], ["O", 0.9429, 0.1636, 0.1957], ["Ga", 0.0456, 0.6502, 0.9587], ["Ga", 0.9338, 0.4578, 0.0869], ["O", 0.0914, 0.4985, 0.3777], ["O", 0.7548, 0.8866, 0.0585], ["Ga", 0.8586, 0.1994, 0.6229], ["O", 0.7047, 0.7275, 0.8481], ["Ga", 0.1522, 0.8421, 0.7467], ["O", 0.0385, 0.5198, 0.6454], ["Ga", 0.1403, 0.497, 0.2147], ["Ga", 0.5265, 0.1156, 0.2599], ["Ga", 0.4442, 0.2579, 0.9497], ["Ga", 0.7551, 0.1899, 0.3451], ["O", 0.4721, 0.4042, 0.3752], ["O", 0.8581, 0.5406, 0.4829], ["O", 0.0197, 0.9949, 0.429], ["O", 0.3427, 0.8991, 0.9293], ["O", 0.9505, 0.7778, 0.4508], ["Ga", 0.846, 0.0978, 0.8658], ["Ta", 0.4508, 0.8974, 0.7877], ["O", 0.8664, 0.9279, 0.8295], ["Ga", 0.833, 0.651, 0.8013], ["Ga", 0.6157, 0.5647, 0.1839], ["O", 0.3817, 0.1226, 0.9952]]}, "run_times": ["r²SCAN and HSE06 on the channel's crystal in our DFT code (8 atoms): 44 s on 16 vCPUs (Intel Xeon).", "melt, quench and vibrations of the glass with PET-MAD, 6 runs (120 atoms): 2,611 to 5,065 s each on 4 vCPUs (AMD EPYC).", "r²SCAN relaxation of the glass in our DFT code, 6 runs (120 atoms): 136 to 478 s each on 16 vCPUs (AMD EPYC, Intel Xeon).", "levels of the glass in our DFT code, once with HSE06 and twice with dielectric-dependent PBE0, 6 runs (120 atoms): 366 to 683 s each on 16 vCPUs (AMD EPYC).", "melt and quench of the insulator on the channel with PET-MAD, 10 runs (250 atoms): 560 to 2,364 s each on 16 vCPUs (AMD EPYC, Intel Xeon).", "r²SCAN relaxation of the stack in our DFT code, 10 runs (250 atoms): 265 to 621 s each on 16 vCPUs (AMD EPYC, Intel Xeon)."]}